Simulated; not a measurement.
{"formula": "BaGaCr2O8", "space_group": "P-3", "property": "magnetic moments under pressure", "method": {"name": "r²SCAN+U (U = 1 eV on Cr), from cells of slightly less and more volume with the shape and atoms relaxed, at 0 K", "program": "dft", "known_error": "In our tests of r²SCAN on three strongly magnetic metals, the net moment's fall with pressure was within 12% of the measured one in two of them, but three times too small in YFe₂, and in 29 crystals whose d ln m/d ln V was 1 or more, another meta-GGA found no magnetic order in half, and typically differed by a factor of two in the rest."}, "notes": ["The remaining notes are on the crystal's structure and ground state.", "r²SCAN+U can choose the wrong magnetic order, or give one to a crystal that really has none."], "caution": "The crystal's structure or ground state is in some doubt; see the notes after the results.", "structure": {"cell": {"a": 5.167, "c": 7.332}, "sites": [["Ba", "1a", 0, 0, 0], ["Ga", "1b", 0, 0, 0.5], ["Cr", "2d", "1/3", "2/3", 0.2707], ["O", "2d", "1/3", "2/3", 0.0472], ["O", "6g", 0.067, 0.3263, 0.3364]], "relaxed_in": "r²SCAN+U (U = 1 eV on Cr)", "starting_structure": "a calculated one from the Alexandria database"}, "values": {"log_moment_slope_with_log_volume": -0.05, "hydrostatic_bulk_modulus_GPa": 36.3}, "ground_state": {"method": "r²SCAN+U", "program": "dft", "energy_above_hull_meV_per_atom": 93, "magnetic_order": "ferromagnetic"}, "notes_on_the_results": {"notes": ["With 2% less and more volume (steps of 0.02 in ln V), and the shape and atoms relaxed, in the same magnetic order, the pressure changes by +0.77 and −0.68 GPa, which is a bulk modulus of 36.3 GPa. Each 1% of volume changes a by 0.44% and c by 0.12%.", "The integral of the spin density's size, which is 0.12 μB per atom, changes by +0.09% when squeezed and by −0.11% when stretched, so d ln m/d ln V is −0.05. The net moment doesn't change.", "The remaining notes are on the crystal's structure and ground state.", "In its magnetic order, a distortion strains the crystal by up to 0.6% and shifts atoms by up to 0.07 Å, which is averaged out in the structure that is given.", "The ground state's Fermi level lies about 0.3 eV above a gap of about 2.3 eV, with 1 electron between them for every 12 atoms.", "The crystal comes out as a metal with its U, which suits insulators: a U favours moments, and an order of charges or orbitals that would open a gap can be missed."]}, "run_times": {"this_property": ["r²SCAN+U relaxation in a fixed cell, 9 runs (12 atoms, 600 k-points, spin-polarised): from 63 s (1 step) to 3.9 min (5 steps) on 16 vCPUs, summing to 20 min."]}}